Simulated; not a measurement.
{"formula": "Mg2Ir5GeB2", "space_group": "P4/mbm", "property": "pair of antisites", "of": {"defect": "Ge and Mg on each other's sites", "charge": 0}, "method": {"name": "r²SCAN supercell, relaxed in a fixed cell", "program": "dft", "known_error": "It wasn't checked against measurement; in our tests larger cells changed it by up to 0.52 eV, and may change it by more where the two atoms aren't neighbours or leave their sites."}, "notes": ["Two nearby atoms of unlike elements, from among B, Ge, Ir and Mg, were exchanged in a supercell of 80 atoms that repeats every 11.1 Å, and all atoms were relaxed in the fixed cell.", "An element's sites are numbered in the order in which the structure lists them.", "The values leave out spin–orbit coupling."], "values": {"energy_to_exchange_two_nearby_atoms_eV": 2.05}, "structure": {"cell": {"a": 9.407, "c": 2.92}, "sites": [["Mg", "4g", 0.175, 0.675, 0], ["Ir", "2c", 0, 0.5, 0.5], ["Ir", "8j", 0.0727, 0.213, 0.5], ["Ge", "2a", 0, 0, 0], ["B", "4g", 0.375, 0.875, 0]], "relaxed_in": "r²SCAN", "starting_structure": "a calculated one from the Materials Project"}, "ground_state": {"method": "r²SCAN", "program": "dft", "energy_above_hull_meV_per_atom": 0, "magnetic_order": "none"}, "notes_on_the_results": {"notes": ["The cheapest pair that stays exchanged is Ge–Mg (3.47 Å), whose exchange takes 2.05 eV.", "The mean distance to the atoms that were nearest to each site goes from 2.57 to 2.63 Å with Mg on Ge's site (8 Ir) and from 2.85 to 2.90 Å with Ge on Mg's site (2 Mg, 10 Ir and 3 B, which end at 2.55 to 3.45 Å). Those atoms are each site's nearest before the swap, and needn't be so afterwards. The only distance that shortens by 0.4 Å or more, to under 3.6 Å, is Ge–Mg, from 3.47 to 3.02 Å.", "A learned potential (PET-OMat) gave DFT its first guesses, and found no other low minimum by pushing the atoms around this pair, leaving aside any in which it goes back. Also relaxed: B–Mg (2.66 Å), 5.19 eV higher; B–Ir2 (4.53 Å), 5.93 eV higher; B–Ir1 (4.69 Å), 6.96 eV higher. Part of that comparison is only on the relaxation's coarser k-points. B–Ir2 (2.17 Å), B–Ir1 (2.21 Å), B–Ir2 (4.66 Å) and B–Ir2 (4.51 Å) don't count, since on relaxing one of the two atoms goes back to its own site, or to another site of its element, or a like atom takes the site that it left. Further pairs were relaxed only with that potential, which puts Ge–Ir2 (2.57 Å), Ir2–Mg (2.81 Å), B–Ge (3.72 Å) and 5 more higher, though it can misrank them."]}, "run_times": {"this_property": ["The learned potential PET-OMat, relaxations of a supercell with an antisite pair, 2 runs (80 atoms): 52 s (11 defect positions) and 1.8 min (5 defect positions) on 16 vCPUs (AMD EPYC).", "r²SCAN relaxation in a fixed cell, 10 runs (80 atoms, 3×3×3 k-mesh): from 92 s (8 steps) to 6.8 min (20 steps) on 16 vCPUs, summing to 32 min.", "r²SCAN single point, 19 runs: from 26 s (20 atoms, 576 k-points) to 8.6 min (80 atoms, 144 k-points) on 16 vCPUs (Intel Xeon), summing to 84 min.", "r²SCAN single point (20 atoms, 108 k-points): 21 s on 4 vCPUs (Intel Xeon).", "Together these used 32 vCPU-hours.", "Its runs, timed or not, include those on the perfect crystal."]}}